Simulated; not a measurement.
{"molecule": "GeH3(tBu)", "what": "How (tert-butyl)germane ionises, takes up an electron and breaks into ions, in the gas", "formula": "C4H12Ge", "ligands": {"tBu": "tert-butyl"}, "about": "Each species is calculated as one molecule in vacuum, in its lowest form found. Molecules are chosen to fill series, and some have never been made.", "series": ["The ions of MH3(tBu), in the gas", "The ions of Ge(tBu)X3, in the gas", "The ions of GeH3X, in the gas", "Ions by the loss of H from MH3(tBu), in the gas", "Ions by the loss of X from Ge(tBu)X3, in the gas", "Ions by the loss of H from GeH3X, in the gas", "Ions by the loss of tBu from MH3(tBu), in the gas", "Ions by the loss of tBu from Ge(tBu)X3, in the gas", "Ions by the loss of X from GeH3X, in the gas"], "method": {"program": "PySCF 2.15.1, with density fitting. Our own code converges most of its orbitals, by direct minimisation, moves the atoms, and does some of its sums in a faster order.", "structures": "Relaxed in ωB97X-D3(BJ) and def2-TZVP (def2-SVP on C and H past 12 atoms), with core potentials beyond Kr, and with diffuse s and p functions for an anion. Differences of its forces gave the harmonic vibrations. Hirshfeld's charges and spins rest on spherical, spin-restricted Hartree–Fock atoms in their ground configurations, with fractional fillings.", "search": "A neutral's shapes, conformers and spins were searched with the learned potential OrbMol-v2, and then with DFT. Each ion was relaxed in its likely spins, first in def2-SVP, from the neutral's structure, from forms that the potential proposed and, with up to 8 atoms, from stretched and bent ones. It's the lowest form that any start reached, even if its bonds changed. Other isomers weren't searched for, and may lie lower.", "energies": "Differences of single points on those structures, with all electrons and scalar relativity (X2C), in x2c-TZVPPall with diffuse s, p and d functions (on H, x2c-TZVPall with a diffuse s). Each electronic state is the lowest found in ωB97X-D3(BJ), and the other methods start from it. Open shells are unrestricted, and so is a singlet where that was found to lower it. The main method is ωB97M-V, whose VV10 term is added after convergence, and B2GP-PLYP is a double hybrid. Each species has the spin that is lowest in ωB97M-V, unless all three other functionals put another lower. PBE0, and r²SCAN more so, tend to spread a hole or an extra electron too widely, which makes such ions too stable. An anion counts only if it holds its electron, in ωB97M-V and at its own structure, since the energy of one that doesn't depends on the basis.", "CCSD(T)": "On BHandHLYP's determinant of the same state, in x2c-QZVPPall with diffuse s to f functions (on H, x2c-TZVPPall with diffuse s and p). The empty orbitals are cut to the natural ones with fillings over about 10⁻⁴, and MP2 adds the rest. The valence is correlated, with the outer core of groups 1 to 12 and the filled d shell of groups 13 and 14. It isn't extrapolated to a complete basis.", "shared_terms": "Every method's value includes the same spin–orbit shift, from two-component X2C with Boettger's screening, in a split-valence basis, with 30% exact and 70% non-collinear Slater exchange, whose spin part is scaled where a transition metal's spin would otherwise change. In tests that scaling itself lowered a state by up to 0.14 eV (2% of an ionisation energy), and which states had it isn't recorded. The shift can also miss much of a degenerate level's lowering, which matters most in small radicals of heavy metals. Adiabatic values and thresholds are for 0 K, with the same unscaled zero-point energies. Vertical ones have none. An affinity is positive where the anion lies below the neutral.", "neutrals_whose_search_was_refined_in_PBE0-D3(BJ)_in_dft": ["GeH3(tBu)", "GeH3", "tBu"]}, "checks_against_measurements": ["On 58 measured vertical ionisation energies of main-group molecules (all closed-shell, and mostly halides, hydrides and organics), ωB97M-V is off by a mean of 0.14 eV (1.3%), which passes the limit of 3% that was set beforehand, as do its trends. It had no case like this one, so this counts as unchecked.", "On 34 measured adiabatic ionisation energies of main-group molecules (mostly small hydrides, halides and alkyls, and none of Ga, In, Sn or Zn), ωB97M-V is off by a mean of 0.16 eV (1.6%), which passes the limit of 3% that was set beforehand, as do its trends. It had no case like this one, so this counts as unchecked.", "On 16 measured thresholds of dissociative ionisation (of halomethanes, three hydrides and three carbonyls), ωB97M-V is off by a mean of 0.25 eV (2.1%), which passes the limit of 3% that was set beforehand, as do its trends. It had no case like this one, so this counts as unchecked.", "Vertical affinities and the other thresholds have no check of their own."], "check_of_the_search": "120 of these molecules, of up to 25 atoms, were drawn at random and calculated again from other starts, with twice the search. Of 63 main-group ones, 59 kept their ionisation energies and adiabatic affinity within 0.05 eV (about 0.5% of an ionisation energy), and in 1 a value changed by over 0.2 eV or only one search found the ion. Of 57 with a transition metal, 54 kept their ionisation energies and adiabatic affinity within 0.05 eV (about 0.5% of an ionisation energy), and in none a value changed by over 0.2 eV or only one search found the ion.", "check_in_a_second_code": "Psi4 1.11 repeated ωB97M-V's single points for 56 small molecules drawn at random, from its own first guess and with no search for the electronic state. Of 99 adiabatic ionisation energies and affinities, 88 agree within 0.02 eV (about 0.2% of an ionisation energy, or 1% of an affinity), and 9 differ by over 0.1 eV. In 8 of those Psi4's total energies are the higher, as they would be if it stopped in a higher state. The median difference is 0.3 meV. ", "ionisation": {"vertical_ionisation_energy": {"eV": {"ωB97M-V": 9.69, "PBE0-D3(BJ)": 9.53, "r²SCAN-D4": 9.41, "B2GP-PLYP-D3(BJ)": 9.71, "CCSD(T)": 9.84}, "agreement": "They agree on its sign, and span 0.43 eV (4% of ωB97M-V's).", "of_which_eV": {"spin–orbit": 0.0}}, "adiabatic_ionisation_energy": {"eV": {"ωB97M-V": 8.67, "PBE0-D3(BJ)": 8.54, "r²SCAN-D4": 8.45, "B2GP-PLYP-D3(BJ)": 8.69, "CCSD(T)": 8.86}, "agreement": "They agree on its sign, and span 0.41 eV (5% of ωB97M-V's).", "of_which_eV": {"zero-point": -0.05, "spin–orbit": 0.0}}, "the_ion's_relaxation_from_the_neutral's_structure_in_ωB97M-V_eV": -0.97, "the_orbital_that_is_emptied_in_ωB97M-V": {"percent_on": {"C 2p": 48, "H 1s": 25, "Ge 4p": 23}, "rms_radius_Å": 1.9, "without_that_electron_it_is_a": "doublet"}}, "attachment": {"notes": ["At the neutral's structure, GeH3(tBu)⁻ isn't bound in these calculations, so no vertical affinity is given.", "No form of GeH3(tBu)⁻ was found that holds its electron and lies less than 1 eV above GeH3(tBu), in ωB97X-D3(BJ) and without zero-point energy."]}, "breaking": {"a_threshold_is": "The least energy that an electron has to bring, for two parts at rest in their lowest forms. An ion can appear later than that, since no barrier or rate of breaking is calculated, and attachment happens only at the molecule's resonances, which aren't calculated either. A negative threshold means that the step gives out energy. To break a bond into neutrals or an ion pair, an electron usually has to excite the molecule first, which can take several eV more than the energy given. Only the breaks that are listed were calculated, and another, such as one within a ligand or the loss of H2 or HX, may need less.", "breaks": [{"parts": [{"species": "GeH2(tBu)", "name": "(tert-butyl)dihydridogermanium", "spins": {"GeH2(tBu)": "doublet", "GeH2(tBu)⁺": "singlet", "GeH2(tBu)⁻": "singlet"}, "in_ωB97M-V_eV": {"adiabatic ionisation energy": 6.94, "adiabatic electron affinity": 1.59}}, {"species": "H", "name": "hydrogen atom", "spins": {"H": "doublet", "H⁺": "singlet", "H⁻": "singlet"}, "in_ωB97M-V_eV": {"adiabatic ionisation energy": 13.45, "adiabatic electron affinity": 0.76}}], "thresholds": [{"bond dissociation energy at 0 K": "GeH3(tBu) → GeH2(tBu) + H", "eV": {"ωB97M-V": 3.56, "PBE0-D3(BJ)": 3.45, "r²SCAN-D4": 3.46, "B2GP-PLYP-D3(BJ)": 3.52, "CCSD(T)": 3.62}, "agreement": "They agree on its sign, and span 0.17 eV (5% of ωB97M-V's).", "of_which_eV": {"zero-point": -0.25, "spin–orbit": 0.0}}, {"dissociative ionisation": "e⁻ + GeH3(tBu) → GeH2(tBu)⁺ + H + 2 e⁻", "eV": {"ωB97M-V": 10.5, "PBE0-D3(BJ)": 10.4, "r²SCAN-D4": 10.51, "B2GP-PLYP-D3(BJ)": 10.49, "CCSD(T)": 10.65}, "agreement": "They agree on its sign, and span 0.25 eV (2% of ωB97M-V's).", "of_which_eV": {"zero-point": -0.24, "spin–orbit": 0.0}, "dissociation_energy_of_GeH3(tBu)⁺_into_these_in_ωB97M-V_eV": 1.84}, {"dissociative ionisation": "e⁻ + GeH3(tBu) → GeH2(tBu) + H⁺ + 2 e⁻", "eV": {"ωB97M-V": 17.02, "PBE0-D3(BJ)": 17.09, "r²SCAN-D4": 17.07, "B2GP-PLYP-D3(BJ)": 17.1, "CCSD(T)": 17.22}, "agreement": "They agree on its sign, and span 0.20 eV (1% of ωB97M-V's).", "of_which_eV": {"zero-point": -0.25, "spin–orbit": 0.0}, "dissociation_energy_of_GeH3(tBu)⁺_into_these_in_ωB97M-V_eV": 8.35}, {"dissociative attachment": "e⁻ + GeH3(tBu) → GeH2(tBu)⁻ + H", "eV": {"ωB97M-V": 1.98, "PBE0-D3(BJ)": 1.96, "r²SCAN-D4": 1.94, "B2GP-PLYP-D3(BJ)": 2.02, "CCSD(T)": 2.02}, "agreement": "They agree on its sign, and span 0.08 eV (4% of ωB97M-V's).", "of_which_eV": {"zero-point": -0.31, "spin–orbit": 0.0}}, {"dissociative attachment": "e⁻ + GeH3(tBu) → GeH2(tBu) + H⁻", "eV": {"ωB97M-V": 2.8, "PBE0-D3(BJ)": 2.87, "r²SCAN-D4": 2.79, "B2GP-PLYP-D3(BJ)": 3.01, "CCSD(T)": 2.9}, "agreement": "They agree on its sign, and span 0.22 eV (8% of ωB97M-V's).", "of_which_eV": {"zero-point": -0.25, "spin–orbit": 0.0}}, {"ion pair": "e⁻ + GeH3(tBu) → GeH2(tBu)⁺ + H⁻ + e⁻", "eV": {"ωB97M-V": 9.74, "PBE0-D3(BJ)": 9.82, "r²SCAN-D4": 9.83, "B2GP-PLYP-D3(BJ)": 9.98, "CCSD(T)": 9.92}, "agreement": "They agree on its sign, and span 0.24 eV (2% of ωB97M-V's).", "of_which_eV": {"zero-point": -0.24, "spin–orbit": 0.0}}]}, {"parts": [{"species": "GeH3", "name": "germyl radical", "spins": {"GeH3": "doublet", "GeH3⁺": "singlet", "GeH3⁻": "singlet"}, "in_ωB97M-V_eV": {"adiabatic ionisation energy": 7.9, "adiabatic electron affinity": 1.63}}, {"species": "tBu", "name": "tert-butyl radical", "spins": {"tBu": "doublet", "tBu⁺": "singlet", "tBu⁻": "singlet"}, "in_ωB97M-V_eV": {"adiabatic ionisation energy": 6.61, "adiabatic electron affinity": -0.14}}], "thresholds": [{"bond dissociation energy at 0 K": "GeH3(tBu) → GeH3 + tBu", "eV": {"ωB97M-V": 2.93, "PBE0-D3(BJ)": 2.79, "r²SCAN-D4": 2.63, "B2GP-PLYP-D3(BJ)": 2.98, "CCSD(T)": 3.04}, "agreement": "They agree on its sign, and span 0.41 eV (14% of ωB97M-V's).", "of_which_eV": {"zero-point": -0.21, "spin–orbit": 0.0}}, {"dissociative ionisation": "e⁻ + GeH3(tBu) → GeH3⁺ + tBu + 2 e⁻", "eV": {"ωB97M-V": 10.83, "PBE0-D3(BJ)": 10.8, "r²SCAN-D4": 10.78, "B2GP-PLYP-D3(BJ)": 10.88, "CCSD(T)": 11.01}, "agreement": "They agree on its sign, and span 0.23 eV (2% of ωB97M-V's).", "of_which_eV": {"zero-point": -0.19, "spin–orbit": 0.0}, "dissociation_energy_of_GeH3(tBu)⁺_into_these_in_ωB97M-V_eV": 2.16}, {"dissociative ionisation": "e⁻ + GeH3(tBu) → GeH3 + tBu⁺ + 2 e⁻", "eV": {"ωB97M-V": 9.55, "PBE0-D3(BJ)": 9.54, "r²SCAN-D4": 9.41, "B2GP-PLYP-D3(BJ)": 9.69, "CCSD(T)": 9.84}, "agreement": "They agree on its sign, and span 0.43 eV (5% of ωB97M-V's).", "of_which_eV": {"zero-point": -0.21, "spin–orbit": 0.0}, "dissociation_energy_of_GeH3(tBu)⁺_into_these_in_ωB97M-V_eV": 0.88}, {"dissociative attachment": "e⁻ + GeH3(tBu) → GeH3⁻ + tBu", "eV": {"ωB97M-V": 1.3, "PBE0-D3(BJ)": 1.21, "r²SCAN-D4": 1.05, "B2GP-PLYP-D3(BJ)": 1.46, "CCSD(T)": 1.43}, "agreement": "They agree on its sign, and span 0.41 eV (32% of ωB97M-V's).", "of_which_eV": {"zero-point": -0.27, "spin–orbit": 0.0}}, {"dissociative attachment": "e⁻ + GeH3(tBu) → GeH3 + tBu⁻", "eV": {"ωB97M-V": 3.07, "PBE0-D3(BJ)": 3.03, "r²SCAN-D4": 2.86, "B2GP-PLYP-D3(BJ)": 3.13, "CCSD(T)": 3.05}, "agreement": "They agree on its sign, and span 0.27 eV (9% of ωB97M-V's).", "of_which_eV": {"zero-point": -0.28, "spin–orbit": 0.0}}, {"ion pair": "e⁻ + GeH3(tBu) → GeH3⁻ + tBu⁺ + e⁻", "eV": {"ωB97M-V": 7.92, "PBE0-D3(BJ)": 7.96, "r²SCAN-D4": 7.83, "B2GP-PLYP-D3(BJ)": 8.17, "CCSD(T)": 8.23}, "agreement": "They agree on its sign, and span 0.40 eV (5% of ωB97M-V's).", "of_which_eV": {"zero-point": -0.26, "spin–orbit": 0.0}}]}], "notes": ["In ωB97M-V the lowest dissociative ionisation here is e⁻ + GeH3(tBu) → GeH3 + tBu⁺ + 2 e⁻, at 9.55 eV. It's the lowest in the other methods too.", "In ωB97M-V the lowest dissociative attachment here is e⁻ + GeH3(tBu) → GeH3⁻ + tBu, at 1.30 eV. It's the lowest in the other methods too."]}, "structures": [{"species": "GeH3(tBu)", "spin": "singlet", "in_ωB97X-D3(BJ)": {"parts": [{"part": "Ge", "count": 1, "Hirshfeld_charge_e": 0.26}, {"part": "H", "count": 3, "distances_Å": {"Ge–H": 1.541}, "Hirshfeld_charge_e": -0.07}, {"part": "tBu", "count": 1, "distances_Å": {"Ge–C": 1.966}, "Hirshfeld_charge_e": -0.05}], "angles_degrees": {"C–Ge–H": [110], "H–Ge–H": [109]}, "zero_point_energy_eV": 3.959, "atoms_Å": "Ge 0.000 0.000 0.000; H -0.698 -0.809 -1.111; H 0.416 1.368 -0.574; H 1.269 -0.756 0.440; C -0.485 1.051 2.612; C -1.212 0.243 1.529; C -2.460 0.998 1.055; C -1.604 -1.137 2.073; H 0.422 0.533 2.965; H -1.143 1.204 3.487; H -0.185 2.045 2.244; H -2.204 1.991 0.651; H -3.162 1.150 1.895; H -2.996 0.442 0.269; H -2.287 -1.033 2.935; H -2.121 -1.742 1.310; H -0.722 -1.705 2.413"}}, {"species": "GeH3(tBu)⁺", "spin": "doublet", "⟨S²⟩_in_ωB97M-V": 0.75, "starts_relaxed": {"by the learned potential": 20, "by DFT": 2}, "in_ωB97X-D3(BJ)": {"parts": [{"part": "Ge", "count": 1, "Hirshfeld_charge_e": 0.49, "Hirshfeld_spin": 0.26}, {"part": "H", "count": 3, "distances_Å": {"Ge–H": 1.522}, "Hirshfeld_charge_e": 0.0, "Hirshfeld_spin": 0.02}, {"part": "tBu", "count": 1, "distances_Å": {"Ge–C": 2.256}, "Hirshfeld_charge_e": 0.53, "Hirshfeld_spin": 0.68}], "angles_degrees": {"C–Ge–H": [100], "H–Ge–H": [117]}, "zero_point_energy_eV": 3.904, "atoms_Å": "Ge 0.000 0.000 0.000; H -0.896 -0.803 -0.933; H 0.260 1.452 -0.376; H 1.139 -0.751 0.676; C -0.500 1.072 2.668; C -1.393 0.281 1.752; C -2.512 1.024 1.077; C -1.646 -1.157 2.115; H 0.394 0.515 2.986; H -1.091 1.274 3.585; H -0.215 2.050 2.255; H -2.204 2.004 0.683; H -3.275 1.221 1.857; H -3.010 0.435 0.292; H -2.333 -1.146 2.985; H -2.155 -1.720 1.319; H -0.738 -1.687 2.438"}}], "run_times": ["ωB97X-D3(BJ) relaxations of a neutral species, with its vibrations, and its single points in four functionals and with spin–orbit coupling, and its ions at that structure, its Hartree–Fock orbitals and its dipole in small fields, in PySCF, 2 runs (16 to 17 atoms): 413 to 538 s each on 8 vCPUs (AMD EPYC, Intel Xeon).", "CCSD(T) in a quadruple-zeta basis, in PySCF, 9 runs (16 to 17 atoms): 236 to 2,288 s each on 16 vCPUs (AMD EPYC, Intel Xeon).", "search over the ions' shapes, conformers and spins, with the learned potential OrbMol-v2, 4 runs (4 to 17 atoms): 16 to 69 s each on 4 vCPUs (AMD EPYC).", "ωB97X-D3(BJ) relaxations of a cation, with its vibrations, and its single points in four functionals and with spin–orbit coupling, in PySCF, 2 runs (16 to 17 atoms): 305 to 405 s each on 8 vCPUs (AMD EPYC).", "ωB97X-D3(BJ) relaxations of an anion, in PySCF (17 atoms): 277 s on 8 vCPUs (Intel Xeon).", "search over shapes, conformers and spins, with the learned potential OrbMol-v2 (16 atoms): 26 s on 4 vCPUs (AMD EPYC).", "ωB97X-D3(BJ) relaxations of an anion, with its vibrations, and its single points in four functionals and with spin–orbit coupling, in PySCF (16 atoms): 408 s on 8 vCPUs (AMD EPYC).", "ωB97X-D3(BJ) relaxations of a neutral species, with its vibrations, and its single points in four functionals and with spin–orbit coupling, and its ions at that structure, its Hartree–Fock orbitals and its dipole in small fields, in PySCF, 3 runs (1 to 13 atoms): 6 to 315 s each on 4 vCPUs (AMD EPYC).", "CCSD(T) in a quadruple-zeta basis, in PySCF, 6 runs (1 to 4 atoms): 4 to 35 s each on 4 vCPUs (AMD EPYC).", "ωB97X-D3(BJ) relaxations of a cation, with its vibrations, and its single points in four functionals and with spin–orbit coupling, in PySCF, 3 runs (1 to 13 atoms): 4 to 149 s each on 4 vCPUs (AMD EPYC).", "ωB97X-D3(BJ) relaxations of an anion, with its vibrations, and its single points in four functionals and with spin–orbit coupling, in PySCF, 3 runs (1 to 13 atoms): 4 to 297 s each on 4 vCPUs (AMD EPYC).", "CCSD(T) in a quadruple-zeta basis, in PySCF, 3 runs (13 atoms): 47 to 419 s each on 8 vCPUs (AMD EPYC)."]}